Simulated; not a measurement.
{"formula": "Y2FeIrGa4", "space_group": "Amm2", "property": "orbital make-up of the electronic states", "method": {"name": "r²SCAN, with Löwdin's projections of the states", "program": "our DFT code", "known_error": "In our tests on 61 crystals, our DFT code and VASP agreed within 0.05 eV on a centre and 1 point on a share nine times in ten, but another choice of orbitals often changes a share by 10 to 60% of itself, and typically moves a centre by 0.1 eV, or by 0.3 for an early metal's d and 0.7 for a metal's p."}, "notes": ["Our DFT code projects the states on free atoms' orbitals, made orthogonal by Löwdin's method, and our own script averages over energy, so counts and shares are approximate.", "A shell's centre is the mean energy of the middle 80% of its filled states, over all its element's atoms, and its marks are the means around their 10% and 90% points. Its count includes its share of the bonds, so a formally empty shell has one too.", "Energies are from the Fermi level, and states are counted down to −12 eV, or −17 for Y 4d, Ga 4s and Ga 4p. A shell may have gaps between its marks, so its centre is a mean and needn't be a level. Weight in a distant band can pull a mark far out, and the centre too.", "Densities of states are of both spins, and are converged to about 5%, except beside narrow peaks and in dips. Those at the Fermi level are averaged over about 0.1 eV, so beside a steep edge they take in its tail.", "The rest of the states lies in shells that aren't named, such as most elements' outer s, or in no orbital, as between the atoms. Most metals' empty p shells aren't projected on, so their neighbours' counts and shares take in part of that weight.", "The d shell of Y is wide enough to take in part of the neighbours' states, so its weight in the filled states and at the Fermi level can be too high.", "These states are calculated without spin–orbit coupling, which would split Ir 5d.", "The remaining notes are on the crystal's structure and ground state.", "r²SCAN puts the magnetic metals Cr, Fe and Co too low in energy beside many of their compounds, so one that has been made can seem unstable, most of all where that element is among its competing phases.", "r²SCAN can give a metal moments that are too large, or that the real one lacks, and can choose the wrong order."], "values": {"filled_shells": {"Y 4d": {"electrons_per_atom": 2.1, "centre_eV": -2.58, "lower_mark_eV": -6.9, "upper_mark_eV": -0.4}, "Fe 3d": {"electrons_per_atom": 6.7, "centre_eV": -2.64, "lower_mark_eV": -4.0, "upper_mark_eV": -0.6}, "Ir 5d": {"electrons_per_atom": 8.1, "centre_eV": -2.73, "lower_mark_eV": -4.6, "upper_mark_eV": -1.1}, "Ga 4s": {"electrons_per_atom": 1.1, "centre_eV": -6.79, "lower_mark_eV": -9.1, "upper_mark_eV": -2.5}, "Ga 4p": {"electrons_per_atom": 2.3, "centre_eV": -2.99, "lower_mark_eV": -7.1, "upper_mark_eV": -0.6}}, "states_at_the_fermi_level_per_eV_per_atom": 0.5, "mean_states_per_eV_per_atom_in_ranges_from_the_fermi_level": {"−1.5 to 0 eV": 0.65, "−0.3 to 0 eV": 0.48, "0 to 0.3 eV": 0.52, "0 to 1.5 eV": 0.46}, "shares_at_the_fermi_level_percent": {"Y 4d": 30, "Fe 3d": 26, "Ga 4p": 25, "Ir 5d": 11, "Ga 4s": 3, "the rest": 6}, "states_at_the_fermi_level_per_eV_per_atom_of_its_element": {"Y 4d": 0.6, "Fe 3d": 1.06, "Ir 5d": 0.43, "Ga 4s": 0.026, "Ga 4p": 0.25}}, "structure": {"cell": {"a": 6.619, "b": 4.238, "c": 10.286}, "sites": [["Y", "2a", 0, 0, 0], ["Y", "2b", 0.5, 0, 0.1605], ["Fe", "2a", 0, 0, 0.2871], ["Ir", "2b", 0.5, 0, 0.876], ["Ga", "4c", 0.1919, 0, 0.7154], ["Ga", "4c", 0.3025, 0, 0.4455]], "relaxed_in": "r²SCAN", "starting_structure": "a calculated one from the Open Quantum Materials Database"}, "ground_state": {"method": "r²SCAN", "program": "our DFT code", "energy_above_hull_meV_per_atom": 94, "magnetic_order": "antiferromagnetic"}, "notes_on_the_results": {"notes": ["Within 1.5 eV of the Fermi level the density of states, per eV and atom and averaged over about 0.1 eV, is highest (0.74) at −0.70 eV. Within 1.5 eV of the Fermi level it is lowest (0.32) at +1.40 eV."]}, "run_times": {"this_property": ["Our DFT code, r²SCAN single point with density of states (16 atoms, 243 k-points, 1,445-point k-mesh for the density of states, spin-polarised): 2.5 min on 16 vCPUs (AMD EPYC)."]}}